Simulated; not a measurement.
{"title": "The residual resistivity of W (bcc) with P on sites of W, 6.0 for each 100 of all its sites", "composition, at.%": {"W": 94.0, "P": 6.0}, "the perfect crystal": "W (bcc), Im-3m (229)", "series": ["The residual resistivity of W (bcc) with P on sites of W", "The residual resistivity of W (bcc) with defects, about 6 for each 100 of all the crystal's sites", "The residual resistivity of metals with P on sites of the host, about 6 for each 100 of all the crystal's sites"], "method": "The Kubo–Greenwood formula, summed by our own script on the levels and velocities of plane-wave PAW DFT in VASP 6.6.1, in r²SCAN, PBEsol and LDA, all on structures that PBEsol relaxed at 400 eV on 2×2×2 k-points. Each method has one self-consistent run on each cell, on 8 other inequivalent k-points, at 400 eV, with a Gaussian smearing of 0.1 eV and the PBE PAW datasets P and W. The runs have no spin, and no moments were tried. A periodic cell conducts perfectly by itself, so each one's conductivity, as a mean over directions, was summed with an added scattering rate η of 0.1 to 0.5 eV (a Lorentzian's half width), and fitted to 1/(ρ + aη) + cη. The result is the cells' mean ρ, and the extrapolation is our own. The atoms are at rest, so it leaves out phonons, as well as grain boundaries, surfaces, spin–orbit coupling and localisation beyond the cell.", "structures found by": "Three supercells of different shapes each had 200 W sites. In each, 12 random W atoms were replaced by P. Each cell was shaken and relaxed on the learned potential PET-MAD, and PBEsol then relaxed its atoms and its cell. The disorder is frozen in, and wasn't annealed. We didn't calculate whether the crystal would hold so much, or would hold it in this form, so a real film may instead have other defects, clusters or a second phase.", "our tests": "We compared about 680 of our results with about 3 defects for each 100 sites, in PBEsol, with the dilute limit by another method and program, which they needn't match exactly. In hosts with ample carriers, about 530 defects with no spin gave a median of 0.99 times that limit, with four fifths between 0.78 and 1.22 times, and all between 0.3 and 2.5. Another 70 weak scatterers, whose limit is under 5 µΩ·cm, gave 0.8 to 2.3 times, and 34 that were run with spin 0.2 to 1.9. In semimetals and other hosts with few carriers, 46 gave 0.1 to 3.3 times. That leaves out the cases that we call unresolved and ten whose guests lay in another place, and no larger amount was compared. The functionals share these errors, so their spread is no bound on them.", "lab check": "This method narrowly passed its lab check on crystals. r²SCAN (or PBEsol, for three with moments) was off by a factor of 1.32 on average, where our limit for passing is 1.35, against the measured residual resistivities of 21 crystals with 2 to 26% of vacancies or solutes. It gave 0.6 to 1.3 times the measured value, but 3.5 times for one nitride whose perfect crystal is unstable. It put in the right order all ten pairs that differ only in amount, and whose measured values differ by over 20%. None had interstitials or exchanged atoms, and none was of NiAl, TiN, Ru, Mo, Rh or Ir.", "doubts": ["Spin–orbit coupling, which these values lack, raised the resistivity of a lone defect of their sort by 45% in our other runs."], "results": {"r²SCAN": {"the residual resistivity, in µΩ·cm": 64.5, "the same from each cell alone, µΩ·cm": [65.5, 61.8, 66.1], "the same from η of 0.2 to 0.6 eV, µΩ·cm": 67.3, "the same for the perfect crystal, which should give zero, µΩ·cm": 0.1, "states at the Fermi level, per eV and atom": 0.43, "the perfect crystal's states there": 0.4}, "PBEsol": {"the residual resistivity, in µΩ·cm": 59.5, "the same from each cell alone, µΩ·cm": [57.0, 60.9, 60.5], "the same from η of 0.2 to 0.6 eV, µΩ·cm": 62.2, "the same for the perfect crystal, which should give zero, µΩ·cm": 0.1, "states at the Fermi level, per eV and atom": 0.47, "the perfect crystal's states there": 0.44}, "LDA": {"the residual resistivity, in µΩ·cm": 57.4, "the same from each cell alone, µΩ·cm": [55.0, 59.3, 57.8], "the same from η of 0.2 to 0.6 eV, µΩ·cm": 60.0, "the same for the perfect crystal, which should give zero, µΩ·cm": 0.1, "states at the Fermi level, per eV and atom": 0.48, "the perfect crystal's states there": 0.45}}, "the methods' range, as % of their mean": 12, "the resistivity over the number of defects for each 100 of all the sites, µΩ·cm": {"r²SCAN": 11, "PBEsol": 9.9, "LDA": 9.6}, "each element's rough share of the states at the Fermi level within the atoms' spheres, in r²SCAN, %": {"W": 98, "P": 2}, "the relaxed cells, in PBEsol": {"density, g/cm³": 18.9, "the perfect crystal's density, g/cm³": 19.7, "swelling over the perfect crystal with as many sites, % by volume (unsure by 0.5 points or more)": -1.4, "the largest principal strain of any cell against the perfect crystal, at equal volumes, % (unsure by up to 2 points)": 0.2, "rms move of the atoms from their sites, Å": 0.05, "shortest and typical distance from an atom of the first element to the nearest of the second, Å": {"P–P": [3.04, 3.41], "P–W": [2.47, 2.6], "W–W": [2.65, 2.7]}}, "the first cell": {"vectors, Å": [[-3.133, -6.263, -12.521], [3.126, -12.503, 6.251], [-14.071, -1.564, 4.688]], "atoms, Å": [["P", -4.76, -17.14, -4.79], ["P", -7.85, -17.17, 1.59], ["P", -1.75, -14.27, -1.77], ["P", 0.08, -12.46, 0.06], ["P", -9.37, -9.42, 0.0], ["P", -9.32, -6.24, 0.02], ["P", -9.37, -12.52, 6.26], ["P", -1.54, -4.66, -1.62], ["P", 0.05, -9.35, 3.12], ["P", -4.66, -7.8, 4.69], ["P", -1.69, -4.79, 1.65], ["P", -10.99, -4.62, 4.66], ["W", -9.4, -18.77, -3.15], ["W", -7.82, -17.21, -4.71], ["W", -6.26, -15.62, -6.31], ["W", -6.25, -18.77, -3.15], ["W", -3.15, -15.66, -6.25], ["W", -1.58, -14.08, -7.84], ["W", -1.55, -17.23, -4.71], ["W", -14.09, -14.07, -4.71], ["W", -12.54, -12.52, -6.27], ["W", -14.09, -17.21, -1.59], ["W", -12.51, -15.64, -3.15], ["W", -10.95, -14.07, -4.71], ["W", -9.38, -12.52, -6.28], ["W", -7.83, -10.95, -7.83], ["W", -6.26, -9.42, -9.41], ["W", -4.7, -7.83, -10.98], ["W", -12.53, -18.76, -0.02], ["W", -10.95, -17.21, -1.57], ["W", -9.4, -15.65, -3.15], ["W", -7.83, -14.08, -4.71], ["W", -6.26, -12.53, -6.28], ["W", -4.69, -10.95, -7.82], ["W", -3.13, -9.41, -9.41], ["W", -7.82, -17.21, -1.6], ["W", -6.26, -15.65, -3.17], ["W", -4.71, -14.06, -4.72], ["W", -3.13, -12.52, -6.28], ["W", -1.57, -10.95, -7.83], ["W", -4.7, -17.22, -1.56], ["W", -3.18, -15.69, -3.2], ["W", -1.57, -14.09, -4.72], ["W", -0.02, -15.64, -3.13], ["W", -15.64, -9.4, -6.28], ["W", -14.07, -7.83, -7.82], ["W", -14.06, -10.95, -4.69], ["W", -12.52, -9.4, -6.27], ["W", -10.95, -7.82, -7.83], ["W", -14.08, -14.08, -1.58], ["W", -12.51, -12.51, -3.12], ["W", -10.95, -10.95, -4.71], ["W", -9.38, -9.39, -6.26], ["W", -7.83, -7.83, -7.83], ["W", -6.27, -6.28, -9.4], ["W", -12.52, -15.64, 0.0], ["W", -10.95, -14.09, -1.57], ["W", -9.39, -12.51, -3.13], ["W", -7.82, -10.95, -4.7], ["W", -6.26, -9.38, -6.26], ["W", -4.7, -7.82, -7.85], ["W", -3.11, -6.28, -9.4], ["W", -10.95, -17.2, 1.56], ["W", -9.38, -15.64, -0.01], ["W", -7.81, -14.09, -1.59], ["W", -6.27, -12.51, -3.14], ["W", -4.69, -10.96, -4.7], ["W", -3.13, -9.38, -6.25], ["W", -1.57, -7.83, -7.83], ["W", -6.27, -15.65, 0.0], ["W", -4.71, -14.09, -1.58], ["W", -3.12, -12.53, -3.12], ["W", -1.57, -10.95, -4.69], ["W", -3.11, -15.62, -0.04], ["W", -0.03, -12.53, -3.12], ["W", -0.03, -15.61, -0.04], ["W", -14.06, -7.82, -4.7], ["W", -12.5, -6.25, -6.25], ["W", -14.07, -10.95, -1.57], ["W", -12.5, -9.37, -3.11], ["W", -10.95, -7.84, -4.71], ["W", -9.39, -6.26, -6.24], ["W", -12.52, -12.52, 0.01], ["W", -10.94, -10.95, -1.56], ["W", -9.38, -9.38, -3.13], ["W", -7.82, -7.81, -4.7], ["W", -6.25, -6.27, -6.26], ["W", -4.7, -4.71, -7.84], ["W", -12.48, -15.61, 3.14], ["W", -10.95, -14.08, 1.57], ["W", -9.39, -12.52, 0.0], ["W", -7.83, -10.94, -1.56], ["W", -6.26, -9.38, -3.12], ["W", -4.69, -7.82, -4.69], ["W", -3.12, -6.25, -6.27], ["W", -9.37, -15.65, 3.13], ["W", -7.81, -14.08, 1.55], ["W", -6.26, -12.51, -0.02], ["W", -4.69, -10.96, -1.57], ["W", -3.12, -9.38, -3.12], ["W", -1.55, -7.81, -4.69], ["W", -6.26, -15.64, 3.12], ["W", -4.69, -14.07, 1.55], ["W", -3.11, -12.52, -0.02], ["W", -1.55, -10.92, -1.55], ["W", -14.06, -10.94, 1.58], ["W", -1.54, -14.05, 1.56], ["W", 1.57, -14.04, 1.54], ["W", -15.64, -6.26, -3.13], ["W", -14.06, -7.81, -1.57], ["W", -12.48, -6.25, -3.12], ["W", -12.5, -9.37, 0.01], ["W", -10.91, -7.81, -1.55], ["W", -9.39, -6.24, -3.14], ["W", -7.8, -4.69, -4.71], ["W", -12.51, -12.52, 3.15], ["W", -10.95, -10.95, 1.56], ["W", -7.84, -7.81, -1.56], ["W", -6.26, -6.25, -3.12], ["W", -4.68, -4.68, -4.7], ["W", -10.91, -14.05, 4.7], ["W", -9.39, -12.5, 3.11], ["W", -7.82, -10.95, 1.56], ["W", -6.27, -9.38, -0.01], ["W", -4.68, -7.81, -1.56], ["W", -3.12, -6.24, -3.13], ["W", -1.56, -4.67, -4.72], ["W", -9.38, -15.64, 6.25], ["W", -7.82, -14.07, 4.68], ["W", -6.26, -12.51, 3.12], ["W", -4.69, -10.95, 1.55], ["W", -3.13, -9.38, 0.01], ["W", -1.56, -7.8, -1.55], ["W", -4.67, -14.06, 4.68], ["W", -3.12, -12.5, 3.11], ["W", -1.56, -10.92, 1.57], ["W", -0.01, -9.35, 0.0], ["W", -1.55, -14.07, 4.7], ["W", -0.01, -12.51, 3.12], ["W", 1.5, -10.93, 1.55], ["W", -14.06, -4.68, -1.58], ["W", -14.08, -7.79, 1.58], ["W", -12.51, -6.25, 0.01], ["W", -10.93, -4.71, -1.52], ["W", -12.5, -9.36, 3.13], ["W", -10.91, -7.81, 1.55], ["W", -7.82, -4.7, -1.57], ["W", -6.24, -3.12, -3.14], ["W", -10.96, -10.95, 4.71], ["W", -9.4, -9.39, 3.12], ["W", -7.85, -7.82, 1.56], ["W", -6.28, -6.26, -0.01], ["W", -4.68, -4.69, -1.56], ["W", -3.11, -3.11, -3.13], ["W", -10.94, -14.05, 7.78], ["W", -7.82, -10.95, 4.69], ["W", -6.27, -9.38, 3.12], ["W", -4.7, -7.82, 1.55], ["W", -3.13, -6.25, 0.01], ["W", -7.83, -14.07, 7.81], ["W", -6.25, -12.52, 6.24], ["W", -4.69, -10.95, 4.68], ["W", -3.17, -9.37, 3.12], ["W", -1.56, -7.83, 1.58], ["W", -0.03, -6.21, 0.01], ["W", -3.11, -12.49, 6.24], ["W", -1.55, -10.92, 4.64], ["W", -0.02, -12.48, 6.24], ["W", 1.55, -10.93, 4.67], ["W", -14.08, -4.7, 1.56], ["W", -12.48, -6.24, 3.14], ["W", -10.93, -4.7, 1.53], ["W", -9.38, -3.11, 0.0], ["W", -12.53, -9.37, 6.26], ["W", -10.94, -7.83, 4.69], ["W", -9.41, -6.24, 3.13], ["W", -7.82, -4.71, 1.57], ["W", -6.26, -3.13, -0.01], ["W", -10.92, -10.95, 7.8], ["W", -9.39, -9.38, 6.24], ["W", -7.83, -7.81, 4.68], ["W", -6.26, -6.27, 3.12], ["W", -4.69, -4.7, 1.56], ["W", -3.08, -3.17, -0.01], ["W", -1.56, -1.54, -1.57], ["W", -9.38, -12.51, 9.38], ["W", -7.82, -10.94, 7.8], ["W", -6.26, -9.37, 6.24], ["W", -3.14, -6.29, 3.14], ["W", -0.04, -3.15, -0.03], ["W", -1.51, -7.83, 4.66], ["W", -0.01, -6.21, 3.11], ["W", -12.52, -3.15, 3.12], ["W", -12.49, -6.22, 6.22], ["W", -9.39, -3.13, 3.12], ["W", -7.81, -1.57, 1.56], ["W", -7.81, -4.7, 4.69], ["W", -6.26, -3.13, 3.13], ["W", -4.68, -1.59, 1.55], ["W", -10.93, -14.07, 10.93]]}, "run_times": ["relaxations with the learned potential PET-MAD, and not DFT, 4 runs (200 atoms): 24 to 35 s each on 4 vCPUs (AMD EPYC, Intel Xeon).", "PBEsol relaxation, in VASP, 4 runs (200 atoms): 775 to 4,557 s each on 32 vCPUs (AMD EPYC, Intel Xeon).", "r²SCAN single point with optical matrix elements, in VASP, 6 runs (200 atoms): 2,029 to 3,487 s each on 32 vCPUs (AMD EPYC).", "PBEsol single point with optical matrix elements, in VASP, 6 runs (200 atoms): 1,462 to 2,791 s each on 32 vCPUs (AMD EPYC, Intel Xeon).", "LDA single point with optical matrix elements, in VASP, 6 runs (200 atoms): 1,051 to 2,379 s each on 32 vCPUs (AMD EPYC, Intel Xeon)."]}